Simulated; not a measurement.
{"film": "amorphous In–Ga–Zn oxide (In:Ga:Zn = 5:1:6)", "defect": "an added O₂ molecule", "method": "Plane-wave PAW DFT in our DFT code, at the one k-point (¼, ¼, ¼) and at the film's own fixed lattice. r²SCAN found the structures, with the middle of a smooth cutoff at 330 eV in the searches and then at 540 eV. HSE06, DD-PBE0 and HISS are single points at those structures, at 510 eV. DD-PBE0 has 1/ε∞ = 0.256 of exact exchange, by the film's calculated ε∞, and HISS is a double range-separated hybrid. An even number of electrons was relaxed without spin, and then tested for a lower magnetic state in r²SCAN, but not in the hybrids. \"HSE06, relaxed\" is no single point, but has each structure converged again in HSE06. At each charge DFT relaxed starting structures about the site. Where a first round of those gave a form of the wanted sort, with an even number of electrons, a learned potential proposed more. The lowest form of that sort was taken, which needn't be the lowest in the cell. Where hops were searched, it then settled, step by step, into any lower minimum that it reaches with its charge kept, either over less than 0.2 eV or, if that minimum is no hop away, by a way no higher than its lowest hop. The film wasn't annealed about it. The two added O stay bonded: as a molecule at 0, a superoxide at −1 and a peroxide at −2. Unlike other even forms, the molecule was relaxed with spin, as a triplet, and has to keep at least 1.4 of its spin of 2 on its own atoms. Two separate added O may lie lower, and so may the charge −4, as two oxide ions. The first starts lay within about 3.5 Å of the chosen O, and were followed wherever they relaxed to. No dispersion correction was added, which would lower a molecule's energy in the film. Its turning and rattling are treated as harmonic vibrations, which is crude in a wide void. A formation energy has the Fermi level at the same method's conduction edge, counts O from ½O₂ at rest, and has Kumagai and Oba's correction for a charge's images. A level (q/q′) is the Fermi level at which those charges' lowest forms tie. Unless they say otherwise, levels are counted from the same method's conduction edge in the perfect cell, with its atoms at rest, so a positive one is in the band. The valence edge is that cell's highest filled level, and a level under it means that the holes would rather be in the band. Two charges' forms may lie at different places, and what is calculated from both then includes the energy of that move. A site that has no such form, as one that traps nothing, has no value. Two sites that lead to one form count once. Each quantity is over the sites that have it in all the methods shown, if there are at least four, and a method that lacks over a fifth of its sites isn't shown. Any groups are by the metals about the defect's anion, or for a level or a filling about the O that was taken out.", "film's_making": "The film is modelled by 7 cubic, periodic and stoichiometric cells of 162 atoms, with no surface and no hydrogen of their own. A learned potential cooled each from a melt, at 10 K/ps from 1,900 to 700 K, at no pressure. 1 more of this film's cells was dropped for beginning to crystallise. r²SCAN relaxed the cells to zero pressure, though a cube keeps a shear stress of about 1 GPa, and aged them: it put a vacancy (neutral, and +2) or a proton at each O, or a hydride beside each metal atom, relaxed, undid that and relaxed again, and kept any form that was over 0.04 eV lower with no O–O or metal–metal bond. A wider search can still find lower ones. A sputtered or ALD film isn't made so, and its structure may differ.", "known_errors": {"levels": "At 30 sites of ten such defects in three compositions, r²SCAN's search was repeated with up to twice the starts and other random shakes. Of their 55 forms, 51 kept their energy within 0.05 eV. The other four differed by 0.3 to 0.5 eV (20 to 35% of r²SCAN's mean gap), two each way, so a search can miss a lower form. In cells four times as large, relaxed again in r²SCAN at the lower cutoff and with no new search, 55 formation energies moved by 0.13 eV, and 39 levels by 0.12 (root mean squares; both about 9% of that gap). Those of charged added O, of two holes and of two trapped electrons moved by up to 0.5. At the same structures, 16 r²SCAN levels differed in VASP by 0.04 eV, and 47 formation energies by 0.08 (root mean squares; 3 and 6% of that gap). From each method's conduction edge, 27 two-electron levels of added O, and of N, F or Cl in an O's place, lay on average 0.60 eV higher in r²SCAN than in the RPA with G₀W₀'s edge, and 0.42 higher in HSE06 (20 and 14% of G₀W₀'s gap). DD-PBE0's and HISS's differed from the RPA's by 2 and 4% of it (root mean squares)."}, "lab_check": {"levels": "No energy or level of this defect in an amorphous film was compared with a measurement, so those and their trends with composition are unchecked. We found no sound measured energy of a peroxide of In, Ga or Zn. In crystals, the enthalpies of making Li₂O₂, SrO₂ and BaO₂ from their metals' oxides and O₂ were compared with measured ones, at 298 K and with r²SCAN's harmonic modes. HSE06's were too high by 0.29 eV for each added O (a root mean square; 49% of their size), which misses our bar of 0.2 eV, DD-PBE0's by 49%, HISS's by 41% and r²SCAN's by 27%. HSE06's changes between metals were off by 17% of the measured changes, within our bar of 50%. HSE06's gap of amorphous InGaZnO₄ is 21% under measured ones, and DD-PBE0's and HISS's are 8 to 9% over."}, "density_g/cm³": 6.14, "sites": "7 in 7 cells, each an O that was chosen beside its cell's widest void", "of_which_had_their_hops_searched,_and_so_could_settle_lower": 7, "mean_gap_eV": {"r²SCAN": 1.08, "HSE06": 2.17, "DD-PBE0": 2.91, "HISS": 3.06, "HSE06, relaxed": 2.23}, "sites_with_a_form_from_r²SCAN's_search,_by_charge": {"0": 7, "−1": 7, "−2": 7}, "sites_with_both_even_charges,_by_the_stablest_at_the_conduction_edge": {"r²SCAN": {"−2": 5, "−1": 2}, "HSE06": {"−2": 6, "−1": 1}, "DD-PBE0": {"−2": 7}, "HISS": {"−2": 7}, "HSE06, relaxed": {"−2": 2, "−1": 1}}, "the level (0/−2) from the conduction edge, in eV": {"sites": 7, "mean": {"r²SCAN": -0.24, "HSE06": -0.48, "DD-PBE0": -0.81, "HISS": -0.96}, "standard_deviation": {"r²SCAN": 0.14, "HSE06": 0.17, "DD-PBE0": 0.17, "HISS": 0.23}, "least": {"r²SCAN": -0.42, "HSE06": -0.74, "DD-PBE0": -1.08, "HISS": -1.36}, "most": {"r²SCAN": 0.0, "HSE06": -0.2, "DD-PBE0": -0.53, "HISS": -0.66}}, "the level (0/−1) from the conduction edge, in eV": {"sites": 6, "mean": {"r²SCAN": -0.4, "HSE06": -0.69, "DD-PBE0": -1.03, "HISS": -1.19, "HSE06, relaxed": -0.7}, "standard_deviation": {"r²SCAN": 0.06, "HSE06": 0.04, "DD-PBE0": 0.04, "HISS": 0.08, "HSE06, relaxed": 0.04}, "least": {"r²SCAN": -0.48, "HSE06": -0.75, "DD-PBE0": -1.09, "HISS": -1.32, "HSE06, relaxed": -0.75}, "most": {"r²SCAN": -0.33, "HSE06": -0.65, "DD-PBE0": -0.98, "HISS": -1.09, "HSE06, relaxed": -0.65}}, "the level (−1/−2) from the conduction edge, in eV": {"sites": 7, "mean": {"r²SCAN": -0.09, "HSE06": -0.27, "DD-PBE0": -0.6, "HISS": -0.71}, "standard_deviation": {"r²SCAN": 0.27, "HSE06": 0.34, "DD-PBE0": 0.34, "HISS": 0.42}, "least": {"r²SCAN": -0.45, "HSE06": -0.83, "DD-PBE0": -1.16, "HISS": -1.34}, "most": {"r²SCAN": 0.4, "HSE06": 0.28, "DD-PBE0": -0.04, "HISS": -0.09}}, "the correlation energy U, which is the second electron's level less the first's, in eV": {"sites": 7, "mean": {"r²SCAN": 0.32, "HSE06": 0.42, "DD-PBE0": 0.43, "HISS": 0.5}, "standard_deviation": {"r²SCAN": 0.28, "HSE06": 0.34, "DD-PBE0": 0.34, "HISS": 0.4}, "least": {"r²SCAN": -0.05, "HSE06": -0.17, "DD-PBE0": -0.17, "HISS": 0.03}, "most": {"r²SCAN": 0.8, "HSE06": 0.97, "DD-PBE0": 0.98, "HISS": 1.13}}, "the formation energy at charge 0, in eV": {"sites": 6, "mean": {"r²SCAN": 0.7, "HSE06": 1.25, "DD-PBE0": 1.24, "HISS": 1.19, "HSE06, relaxed": 1.22}, "standard_deviation": {"r²SCAN": 0.23, "HSE06": 0.25, "DD-PBE0": 0.25, "HISS": 0.24, "HSE06, relaxed": 0.25}, "least": {"r²SCAN": 0.31, "HSE06": 0.79, "DD-PBE0": 0.78, "HISS": 0.75, "HSE06, relaxed": 0.78}, "most": {"r²SCAN": 0.96, "HSE06": 1.52, "DD-PBE0": 1.5, "HISS": 1.46, "HSE06, relaxed": 1.5}}, "the formation energy at charge −1, in eV": {"sites": 7, "mean": {"r²SCAN": 0.31, "HSE06": 0.58, "DD-PBE0": 0.24, "HISS": 0.01, "HSE06, relaxed": 0.53}, "standard_deviation": {"r²SCAN": 0.21, "HSE06": 0.24, "DD-PBE0": 0.24, "HISS": 0.25, "HSE06, relaxed": 0.23}, "least": {"r²SCAN": -0.09, "HSE06": 0.11, "DD-PBE0": -0.24, "HISS": -0.47, "HSE06, relaxed": 0.08}, "most": {"r²SCAN": 0.48, "HSE06": 0.79, "DD-PBE0": 0.45, "HISS": 0.34, "HSE06, relaxed": 0.75}}, "the formation energy at charge −2, in eV": {"sites": 7, "mean": {"r²SCAN": 0.23, "HSE06": 0.32, "DD-PBE0": -0.36, "HISS": -0.7}, "standard_deviation": {"r²SCAN": 0.22, "HSE06": 0.26, "DD-PBE0": 0.26, "HISS": 0.34}, "least": {"r²SCAN": -0.05, "HSE06": -0.08, "DD-PBE0": -0.76, "HISS": -1.31}, "most": {"r²SCAN": 0.5, "HSE06": 0.66, "DD-PBE0": 0.0, "HISS": -0.2}}}